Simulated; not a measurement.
{"formula": "Na4Cr2O8·3H2O", "space_group": "Fdd2", "property": "effective masses", "method": {"name": "r²SCAN without spin–orbit coupling or phonons, as the bare bands' conductivity masses, averaged over each edge's carriers at 300 K", "program": "The DFT code and BoltzTraP2 26.3.1"}, "notes": ["A carrier's mass is the harmonic mean over directions.", "The distance to the next band is the least at one k-point, among the states within 0.1 eV of the edge.", "Values are capped at 50 mₑ. A heavier mass is only rough, and the interpolation's noise can make it far too light.", "Coordinates of k are in the reciprocal axes of the conventional cell.", "The remaining notes are on the crystal's structure and ground state.", "In a chromate or an alkali metal's vanadate, the gap in r²SCAN can be too wide, as four were by 15 to 23% in our tests."], "caution": "Some of these results are doubtful; see the notes after them.", "values": {"electron_mass_mₑ": 21, "electron_masses_by_direction_mₑ": {"along c": 10, "along a": 22, "along b": "over 50"}, "electron_density_of_states_mass_mₑ": 19, "effective_density_of_conduction_states_at_300_K_per_cm3": 2.1e+21, "conduction_bottom_at": "zone-boundary point k = (0.5, 0.5, 0.5)", "distance_to_the_next_conduction_band_eV": 0.0, "hole_mass_mₑ": 18, "hole_masses_by_direction_mₑ": {"along a": 9.6, "along c": 17, "along b": "over 50"}, "hole_density_of_states_mass_mₑ": 18, "effective_density_of_valence_states_at_300_K_per_cm3": 2e+21, "valence_top_at": "Γ", "distance_to_the_next_valence_band_eV": 0.0}, "structure": {"cell": {"a": 8.596, "b": 34.828, "c": 6.742}, "sites": [["Na", "16b", 0.0428, 0.2463, 0], ["Na", "16b", 0.0883, 0.344, 0.8089], ["Cr", "16b", 0.0136, 0.0621, 0.0653], ["O", "8a", 0, 0, 0.525], ["O", "16b", 0.0544, 0.3941, 0.5657], ["O", "16b", 0.1033, 0.0535, 0.2772], ["O", "16b", 0.1131, 0.3972, 0.0451], ["O", "16b", 0.1171, 0.2176, 0.2916], ["O", "16b", 0.1108, 0.3072, 0.1323], ["H", "16b", 0.0269, 0.0214, 0.4352], ["H", "16b", 0.0641, 0.1647, 0.7313], ["H", "16b", 0.0761, 0.1354, 0.9013]], "relaxed_in": "r²SCAN", "starting_structure": "a calculated one from the Materials Project"}, "ground_state": {"method": "r²SCAN", "program": "dft", "energy_above_hull_meV_per_atom": 0, "magnetic_order": "none"}, "notes_on_the_results": {"notes": ["Electrons, whose edge lies at the zone-boundary point k = (0.5, 0.5, 0.5): 10.4 mₑ along c, 22.4 along a and 340 along b, with a harmonic mean of 20.8. Their density-of-states mass, with all bands and valleys, is 19.0 mₑ. At the edge's own wavevector, the next band lies 0.01 eV higher. Among the states within 0.1 eV of the edge, that vertical distance falls to zero.", "The valence band comes within 0.02 eV of its top at the zone-boundary point k = (0.5, 0.5, 0.5) too.", "Holes, whose edge lies at Γ: 9.58 mₑ along a, 16.9 along c and over 570 along b, with a harmonic mean of 18.2. Their band comes within 0.02 eV of that edge at the zone-boundary point k = (0.5, 0.5, 0.5), where the gap counts as direct. Their density-of-states mass, with all bands and valleys, is 18.2 mₑ. At the edge's own wavevector, the next band lies 0.01 eV lower. Among the states within 0.1 eV of the edge, that vertical distance falls to zero."], "on_the_method": {"known_error": "We have no test on bands as narrow as its electrons' and holes', whose masses depend strongly on the functional, and whose real carriers often hop as small polarons."}}, "run_times": {"this_property": ["r²SCAN single point with band energies, 5 runs (46 atoms, 25 k-points): from 18 s (bands at 16 k-points) to 2.5 min (bands at 320 k-points) on 16 vCPUs (AMD EPYC), summing to 7.2 min.", "r²SCAN single point with band energies (46 atoms, 25 k-points, bands at 2 k-points): 26 s on 4 vCPUs (AMD EPYC).", "BoltzTraP2, band interpolation and Boltzmann transport (46 atoms, 20 bands, 177 irreducible k-points): 6 s on 4 vCPUs (AMD EPYC).", "Together these used 1.9 vCPU-hours."]}}